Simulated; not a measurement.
{"formula": "W2Co3Si", "space_group": "P6_3/mmc", "property": "plasma frequency and Fermi velocity", "method": {"name": "r²SCAN", "program": "The DFT code and BoltzTraP2 26.3.1", "known_error": "In our tests on 28 metals, its plasma frequencies missed the measured ones by 13% in the median and were mostly too high, most of all in the magnets Fe and FeSn, at 1.7 and 2.6 times the measured."}, "notes": ["BoltzTraP2 interpolated the bands from 14924 irreducible k-points. The sums over the Fermi surface are at 300 K, without spin–orbit coupling. The plasma frequency is Drude's, unscreened. All electrons are taken to have one mean free path λ, which isn't calculated. Correlations that make electrons heavier are left out.", "These are the figures of the magnetic order that is given, and can change much with that order.", "The remaining notes are on the crystal's structure and ground state.", "r²SCAN puts the magnetic metals Cr, Fe and Co too low in energy beside many of their compounds, so one that has been made can seem unstable, most of all where that element is among its competing phases."], "caution": "The crystal's structure or ground state is in some doubt; see the notes after the results.", "structure": {"cell": {"a": 4.714, "c": 7.373}, "sites": [["W", "4f", "1/3", "2/3", 0.0641], ["Co", "6h", 0.8294, 0.6588, 0.25], ["Si", "2a", 0, 0, 0]], "relaxed_in": "r²SCAN", "starting_structure": "a calculated one, made by putting other elements into a structure from the Materials Project or the Crystallography Open Database and relaxing it with the learned potential PET-OMat"}, "values": {"plasma_frequency_eV": 2.9, "rms_fermi_velocity_1e5_m_per_s": 2.12, "resistivity_times_mean_free_path_1e-16_ohm_m2": 14.0, "lowest_plasma_frequency_eV": 2.66, "highest_plasma_frequency_eV": 3.32, "resistivity_times_mean_free_path_along_best_axis_1e-16_ohm_m2": 11.3, "resistivity_times_mean_free_path_along_worst_axis_1e-16_ohm_m2": 15.8, "spin_polarisation_of_current_percent": 17}, "ground_state": {"method": "r²SCAN", "program": "dft", "energy_above_hull_meV_per_atom": 24, "magnetic_order": "ferromagnetic", "kind_of_order_is_decided_in_this_method": false}, "notes_on_the_results": {"notes": ["The plasma frequency is 2.66 eV in the ab plane and 3.32 along c, with a root mean square of 2.90.", "The resistivity times λ is 15.8 × 10⁻¹⁶ Ω m² in the ab plane and 11.3 along c, with a harmonic mean of 14.0.", "The mean plasma frequency is 2.21 eV for the majority spin and 1.87 eV for the minority spin, which add in squares. In these sums the two spins have 0.35 and 0.49 states per eV and atom, with root-mean-square velocities of 2.50 and 1.79 × 10⁵ m/s. With one relaxation time, the current's spin polarisation is 17%, in favour of the majority spin.", "The remaining notes are on the crystal's structure and ground state.", "Another structure of this formula, one from our own calculations in space group Cmcm, lies 14 meV per atom below the crystal.", "The magnetic order is undecided, since the lowest states are too close to rank with confidence. DFT often gives a metal weak moments that the real one lacks, so this one's may not be real."]}, "run_times": {"this_property": ["r²SCAN single point with band energies, 55 runs (12 atoms, 756 k-points, spin-polarised): from 16 s (bands at 56 k-points) to 40 s (bands at 320 k-points) on 16 vCPUs (AMD EPYC), summing to 29 min.", "BoltzTraP2, band interpolation and Boltzmann transport, 5 runs (12 atoms, 19 bands): from 6 s (56 irreducible k-points) to 44 s (1,911 irreducible k-points) on 4 vCPUs (Intel Xeon), summing to 77 s.", "BoltzTraP2, band interpolation and Boltzmann transport, 2 runs (12 atoms, 20 bands): 5.6 min (5,510 irreducible k-points) and 41 min (14,924 irreducible k-points) on 32 vCPUs (AMD EPYC).", "Together these used 33 vCPU-hours."]}}